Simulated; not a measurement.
{"formula": "Zn2As2O7", "space_group": "C2/c", "property": "point defect", "of": {"defect": "Mo on As's site", "site": ["As", "8f", 0.0684, 0.4832, 0.8679]}, "method": {"name": "DD-RSH-CAM supercell at one k-point, with the atoms held where r²SCAN left them after a search in PBEsol, and corrected for its size", "program": "VASP 6.6.1, with our DFT code for the band gap and the permittivities, and pydefect 0.10.1 for the correction", "known_error": "Seventeen donors' levels were 0.19 eV from measured ones on average, but the six deeper than 0.1 eV were 0.4 off and the worst 1.7."}, "notes": ["VASP then ran DD-RSH-CAM on four of the defect's structures and on the perfect cell, with the atoms held. Those are the states that were stable in r²SCAN or might become so, with any other spin that lay lowest in PBEsol but that neither of the two could hold, and the hybrid hasn't tested any other charge. The valence-band top is the perfect cell's highest level, moved by r²SCAN's step from its k-point to the true top, and the gap of 6.4 eV is DD-RSH-CAM's by our DFT code. DD-RSH-CAM's share of exact exchange falls from 100% at short range to 29% at long range, which is the inverse of the crystal's electronic permittivity, and is half way between at 0.3 Å.", "Only the nearest neighbours are listed, so longer bonds may be left out.", "In our tests on nine oxides of Zn, Cd or main-group metals, DD-RSH-CAM's gap was always wider than the measured one, by 0.7 eV on average. So this gap may be too wide, and levels may lie nearer one edge or both than is given.", "The remaining notes are on the crystal's structure and ground state.", "The gap in r²SCAN is typically 20 to 30% too narrow, by our tests."], "caution": "Some of these results are doubtful; see the notes after them.", "structure": {"cell": {"a": 20.171, "b": 8.422, "c": 9.659, "beta": 100.04}, "sites": [["Zn", "8f", 0.0158, 0.1853, 0.0377], ["Zn", "8f", 0.164, 0.3152, 0.1651], ["Zn", "8f", 0.1845, 0.3136, 0.7078], ["As", "8f", 0.0684, 0.4832, 0.8679], ["As", "8f", 0.0984, 0.0017, 0.3135], ["As", "8f", 0.2408, 0.0186, 0.539], ["O", "4e", 0, 0.5942, 0.25], ["O", "8f", 0.0315, 0.0123, 0.8956], ["O", "8f", 0.0517, 0.3473, 0.4411], ["O", "8f", 0.0861, 0.3337, 0.984], ["O", "8f", 0.0925, 0.1597, 0.2056], ["O", "8f", 0.1159, 0.1611, 0.7331], ["O", "8f", 0.1306, 0.4986, 0.7728], ["O", "8f", 0.1603, 0.0617, 0.4535], ["O", "8f", 0.2071, 0.4916, 0.5785], ["O", "8f", 0.2372, 0.1544, 0.1243], ["O", "8f", 0.2443, 0.3263, 0.3517]], "relaxed_in": "r²SCAN", "starting_structure": "a measured one from the Crystallography Open Database"}, "values": {"host_band_gap_eV": 6.41, "stable_charges": [1, 0, -1], "transition_levels": [{"charges": "+1/0", "above_valence_band_eV": 4.57, "below_conduction_band_eV": 1.84}, {"charges": "0/-1", "above_valence_band_eV": 5.8, "below_conduction_band_eV": 0.61}]}, "ground_state": {"method": "r²SCAN", "program": "our DFT code", "energy_above_hull_meV_per_atom": 0, "magnetic_order": "none"}, "notes_on_the_results": {"notes": ["Charges from +1 to −1 were calculated, in a supercell of 66 atoms whose images lie 8.4 Å apart. There, at one mean-value k-point, away from Γ, VASP relaxed 13 defect structures with PBEsol, and then, with r²SCAN, the best at each charge that the defect held. A relaxation stops, often at its first step in the second functional, once it is predicted to gain under 4 meV more in the first or 8 meV in the second, and that gain is counted. One that runs out of steps may have up to 50 meV left. The size correction (after Kumagai and Oba) uses a static permittivity of 8.3 to 11.3 by axis. Of three sites it is on the one that is lowest at a charge of +1, by 0.15 and 0.21 eV in PBEsol. Its other charges were started only there, and on another site its levels may differ.", "As the Fermi level rises through the gap, the defect's charge goes from +1 to 0, then −1. (+1/0) lies 4.57 eV above the valence-band top and 1.84 eV below the conduction-band bottom. (0/−1) lies 5.80 eV above the valence-band top and 0.61 eV below the conduction-band bottom.", "Counting from the valence-band top, the study from r²SCAN's energies, in HSE06's gap of 4.2 eV, has (+1/0) at 3.20 eV; (0/−1) at 3.37 eV. That puts (+1/0) 0.99 eV and (0/−1) 0.82 eV below HSE06's conduction-band bottom. That study's energy at a charge of 0 isn't plain r²SCAN's, whose self-interaction tends to spread a carrier. The trapped electron's energy is taken from its orbital, as calculated in the same structure without that carrier.", "At a charge of +1, it has 4 O at 1.74 to 1.83 Å, where As had 4 O at 1.65 to 1.75 Å. At a charge of 0, with one unpaired electron and 84% of the atoms' spin on one Mo, it has 4 O at 1.78 to 1.89 Å, where As had 4 O at 1.65 to 1.75 Å. At a charge of −1, it has 5 O at 1.77 to 2.02 Å, where As had 4 O at 1.65 to 1.75 Å, and one O atom has moved 1.7 Å towards the defect's site.", "At a charge of −1, DD-RSH-CAM leaves a force of 2.2 eV/Å, net of any in the perfect cell, on an atom, so that state might gain up to some tenths of an eV by relaxing. With self-interaction taken out, the study in r²SCAN traps an electron 0.99 eV from the conduction-band bottom, at a charge of 0. Methods can differ by half an eV or more on such a carrier, even on one structure.", "Where Mo has a partly filled d or f shell, its levels are less sure, since its structures and spins come from semilocal functionals, and a hybrid too can misplace such a shell. At a charge of −1 the extra electrons spread widely from each of the search's usual starting structures that settled in PBEsol, whose conduction band lies too low. So four distorted starting structures were relaxed again at a k-point where that band lies 0.87 eV higher. The lowest structure that kept those electrons localised was relaxed in r²SCAN at the usual k-point, and kept them there too."]}, "run_times": {"this_property": ["Our DFT code, r²SCAN DFPT permittivity and Born charges with their ground state (66 atoms, 30 k-points, further k-points of its own for the field's response): 1.8 min on 16 vCPUs (AMD EPYC).", "Our DFT code, RPA@r²SCAN dielectric matrix at one q-point with its ground state (66 atoms, 1 k-point, 3,370 empty bands, 100 eV screening cutoff): 5.2 min on 16 vCPUs (AMD EPYC).", "Our DFT code, DD-RSH-CAM single point (66 atoms, 9 k-points): 4.8 min on 32 vCPUs (AMD EPYC).", "Our DFT code, DD-RSH-CAM's screened stand-in single point with band energies (66 atoms, 9 k-points, bands at 1 k-point): 6.2 min on 32 vCPUs (AMD EPYC).", "Our DFT code, r²SCAN single point (66 atoms, 15 k-points): 12 s on 16 vCPUs (AMD EPYC).", "Our DFT code, HSE06 single point with band energies (66 atoms, 9 k-points, bands at 1 k-point): 3.9 min on 32 vCPUs (AMD EPYC).", "Our DFT code, r²SCAN single point with band energies (66 atoms, 30 k-points, bands at 4 k-points): 25 s on 16 vCPUs (AMD EPYC).", "Our DFT code, r²SCAN DFPT Γ-point phonons, permittivity and Born charges with their ground state (66 atoms, 30 k-points, further k-points of its own for the field's response): 12 min on 16 vCPUs (AMD EPYC).", "pydefect, finite-size charge corrections, 23 runs: 2 to 4 s each on 4 vCPUs, summing to 63 s.", "Its runs, timed or not, include those on the perfect crystal, and the semilocal search for the defect's structures."]}}